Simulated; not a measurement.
{"material": "amorphous SiO₂/largely crystalline HfO₂ with an oxide layer of 75% Nb and 25% Mg", "family": "dipole layers between amorphous silica and largely crystalline hafnia", "design": {"dopant": "Mg", "codopant": "Nb", "share": 75}, "added_cations_1e14_per_cm2": {"Mg": 1.81, "Nb": 5.44}, "method": "Learned potentials made this structure. NEP89 quenched the two films, and PET-MAD relaxed them, and then, with every mass set to 25 u, melted the middle of the stack at 5000 K, held it at 3200 K for 4.5 ps, cooled it to 1400 K in 9 ps and then to 100 K, and relaxed it. r²SCAN at 500 eV (PAW, Γ point, dipole correction) then relaxed it for up to 12 steps, towards 0.12 eV/Å. Atoms tagged 0 stayed where the potentials put them, and those tagged 2 moved as one body. The undoped stacks' and crystalline oxides' values were calculated beforehand in the DFT code, with the same PAW files. A threshold shift is the vacuum step of a blank, which is the same stack with a layer of HfO₂, less this stack's.", "check_against_measurements": "This method missed its check: for six elements, differences between mean shifts were 0.32 V off, where 0.25 was allowed and predicting no change gives 0.44. That supports a large change's direction, and not its size. The other quantities are unchecked. No measured shift was compared for Nb.", "limits": "There is no silicon channel, gate metal or fixed charge, and the layer was put at the interface by hand. The potentials have no explicit long-range electrostatics. PET-MAD's energies favour large dipoles more than r²SCAN's do, so it probably exaggerates differences between layers. The slab's free faces can set its gap. The melt's height is fixed by an assumed volume for each oxide, which the added thickness mostly repeats.", "note": "This is one small glass. Its step scatters from glass to glass by 0.6 to 1.2 V, depending on the layer, so only the mean of many is a prediction. A state's shares are as the DFT code divides it among the atoms, and another division would give other shares.", "zero_of_the_shifts": "The blank only adds HfO₂ to HfO₂, which should shift nothing, yet its vacuum step lies 0.26 ± 0.05 V from that of the stack with no layer, for an unknown cause. So the zero of these shifts is unsure by about that much, and those from the blank were mostly more negative than the measured ones. This layer's mean shift is negative from the blank and positive from the stack with no layer, so the calculation doesn't show which way it moves a threshold.", "threshold_shift_of_all_cells_V": {"mean": -0.23, "standard_error": 0.07, "cells": 128, "mean_from_the_stack_with_no_layer": 0.035}, "r2SCAN": {"vacuum_step_hafnia_less_silica_eV": -2.187, "slab_gap_eV": 2.644, "highest_filled_state_shares": {"O": 0.94, "Si": 0.04, "Hf": 0.0, "Nb": 0.0, "Mg": 0.02}, "lowest_empty_state_shares": {"O": 0.3, "Si": 0.0, "Hf": 0.06, "Nb": 0.65, "Mg": 0.0}, "threshold_shift_V": 0.898, "largest_force_left_eV_per_angstrom": 0.92, "dopants": {"Mg": {"effective_coordination_number": 3.9, "oxygen_bond_angstrom": 1.986, "share_of_its_oxygens_on_Si": 0.83, "share_of_its_oxygens_on_Hf": 0.0}, "Nb": {"effective_coordination_number": 4.91, "oxygen_bond_angstrom": 1.946, "share_of_its_oxygens_on_Si": 0.16, "share_of_its_oxygens_on_Hf": 0.64}}, "Si_O_Si_bridges": 44, "oxygens_on_one_Si": 8, "O_O_bonds": 0}, "structure_from_the_learned_potentials": {"cell_angstrom": [10.5, 10.5, 29.0], "elements": "O O O Si O Si Si Si Si O O O Si O O Si O O Si O Si O O Si O Si O Si O Si O O O O O Si O O Si O Si O O O O O O Si O O O O O O O Si O Si Si Si Si O Si O O O O O Si O O O O Hf O Hf Hf O O O O O O O O O Hf Hf O O O Hf O Hf O O O O Hf O Hf O O O Hf O Hf Hf O O O O Hf Hf Hf O Hf Hf O Hf O O O Hf Hf Hf O O O Hf O Hf O O O O O O O O Hf O O O Nb O O O O O O O O O O O O Nb O O O Nb O Nb Mg Mg Nb O Nb", "tags": "1010011110010111110000110000100011111101010100100001000111101011010101002212212212222111212111222221221121112122122111121111221212211121211112221111111111111111111111111", "positions_angstrom": [[2.789, 5.351, 10.049], [8.64, 5.703, 7.373], [2.238, 9.806, 8.955], [5.654, 4.928, 6.563], [6.681, 10.021, 8.672], [6.007, 0.946, 8.961], [0.631, 4.195, 11.575], [2.325, 6.44, 11.199], [1.608, 4.815, 9.043], [6.353, 4.644, 8.009], [8.553, 8.902, 7.255], [1.55, 2.958, 12.025], [1.719, 0.686, 8.354], [0.3, 8.729, 16.808], [8.321, 6.135, 11.687], [0.296, 9.776, 15.572], [4.644, 0.68, 9.821], [4.795, 0.024, 16.787], [2.967, 1.622, 5.785], [2.766, 3.223, 5.474], [8.082, 9.222, 8.752], [2.188, 3.916, 7.843], [7.796, 7.83, 9.63], [1.529, 1.447, 11.349], [8.873, 7.211, 5.226], [7.969, 4.474, 8.22], [9.904, 9.843, 5.214], [2.728, 4.519, 6.427], [8.47, 5.261, 16.837], [0.227, 0.651, 5.755], [0.451, 7.987, 6.595], [4.494, 1.259, 5.291], [7.037, 3.678, 11.889], [9.151, 10.04, 9.583], [8.345, 4.446, 9.754], [2.742, 8.332, 9.198], [1.427, 1.54, 9.716], [6.058, 7.271, 11.514], [8.563, 2.838, 5.832], [2.922, 0.785, 11.795], [8.208, 5.837, 5.802], [6.927, 1.839, 9.978], [2.876, 1.287, 7.379], [8.172, 1.338, 12.314], [8.455, 3.114, 7.446], [5.592, 3.574, 5.698], [3.556, 7.022, 12.075], [9.53, 8.482, 6.041], [0.432, 0.506, 7.37], [6.58, 5.996, 5.755], [1.726, 0.815, 5.093], [1.752, 7.71, 10.355], [4.114, 5.325, 6.689], [0.811, 6.047, 8.382], [7.326, 1.817, 5.416], [7.619, 7.516, 11.202], [4.77, 9.501, 11.974], [4.454, 0.501, 11.436], [4.659, 8.012, 11.364], [1.43, 6.865, 7.13], [6.915, 2.062, 11.613], [1.761, 5.754, 5.978], [8.264, 4.571, 11.354], [0.517, 4.098, 9.966], [8.563, 4.352, 5.146], [8.397, 6.8, 18.787], [5.712, 1.647, 7.53], [4.237, 8.187, 9.799], [5.797, 2.002, 5.959], [8.199, 8.695, 12.204], [2.737, 7.598, 7.76], [9.898, 2.016, 5.451], [8.183, 3.031, 22.094], [9.656, 10.03, 23.478], [0.528, 3.266, 17.419], [9.658, 3.03, 23.479], [1.819, 8.28, 22.375], [1.347, 1.382, 20.29], [0.452, 4.778, 23.846], [2.932, 6.53, 22.091], [6.15, 10.269, 18.886], [5.653, 6.532, 21.897], [8.511, 1.282, 23.907], [3.26, 4.78, 23.905], [8.181, 6.533, 22.095], [1.7, 4.816, 20.233], [4.87, 3.207, 19.895], [4.376, 3.782, 16.709], [0.452, 8.281, 23.849], [1.51, 8.075, 20.266], [5.652, 10.03, 21.898], [0.883, 10.002, 19.618], [2.957, 7.719, 17.428], [5.834, 6.518, 19.636], [0.406, 3.03, 21.891], [5.7, 1.28, 23.854], [2.934, 3.03, 22.09], [8.512, 8.282, 23.907], [4.406, 3.029, 23.481], [2.899, 5.316, 17.278], [7.07, 1.282, 22.382], [3.259, 1.281, 23.904], [7.091, 9.952, 14.73], [5.018, 5.636, 15.642], [7.071, 4.781, 22.381], [4.182, 7.822, 19.839], [2.689, 6.48, 19.175], [7.718, 8.854, 18.499], [0.403, 10.029, 21.892], [9.555, 4.77, 19.851], [0.404, 6.531, 21.892], [8.513, 4.783, 23.906], [4.54, 9.946, 19.974], [7.068, 8.282, 22.384], [1.821, 4.779, 22.375], [6.088, 4.939, 17.862], [7.975, 4.127, 18.581], [6.838, 6.366, 16.424], [4.22, 5.239, 19.801], [4.403, 10.03, 23.482], [9.573, 8.904, 19.538], [0.218, 0.525, 18.067], [9.228, 2.449, 19.067], [0.493, 3.24, 19.711], [1.82, 1.281, 22.375], [9.657, 6.531, 23.478], [6.876, 8.217, 20.316], [5.701, 4.78, 23.851], [0.112, 3.221, 14.621], [4.404, 6.529, 23.481], [5.656, 3.03, 21.897], [9.996, 6.836, 20.035], [10.014, 8.957, 14.395], [7.132, 6.993, 14.489], [3.259, 8.28, 23.903], [8.227, 8.048, 16.488], [0.452, 1.281, 23.846], [6.819, 4.732, 20.274], [3.774, 8.359, 15.224], [5.659, 2.36, 16.158], [9.9, 6.897, 16.964], [2.931, 10.031, 22.091], [8.18, 10.031, 22.094], [5.7, 8.28, 23.856], [6.455, 1.214, 17.389], [8.024, 2.63, 16.895], [1.179, 5.65, 12.045], [0.272, 0.762, 12.079], [3.775, 2.911, 18.318], [0.367, 5.836, 15.726], [6.489, 2.438, 18.9], [4.323, 1.333, 20.399], [9.601, 3.909, 12.088], [8.107, 0.196, 17.434], [0.642, 6.499, 18.483], [5.483, 1.522, 12.156], [10.024, 0.751, 15.495], [9.692, 1.75, 17.139], [2.824, 9.987, 18.68], [6.08, 7.607, 17.849], [2.454, 5.541, 14.596], [3.255, 9.547, 16.698], [1.883, 10.267, 15.594], [3.382, 6.568, 15.75], [9.18, 10.345, 11.418], [9.77, 1.996, 13.323], [8.058, 8.606, 14.272], [2.862, 3.157, 15.59], [1.247, 4.124, 15.664]]}, "structure_after_r2SCAN": {"cell_angstrom": [10.5, 10.5, 29.0], "elements": "O O O Si O Si Si Si Si O O O Si O O Si O O Si O Si O O Si O Si O Si O Si O O O O O Si O O Si O Si O O O O O O Si O O O O O O O Si O Si Si Si Si O Si O O O O O Si O O O O Hf O Hf Hf O O O O O O O O O Hf Hf O O O Hf O Hf O O O O Hf O Hf O O O Hf O Hf Hf O O O O Hf Hf Hf O Hf Hf O Hf O O O Hf Hf Hf O O O Hf O Hf O O O O O O O O Hf O O O Nb O O O O O O O O O O O O Nb O O O Nb O Nb Mg Mg Nb O Nb", "tags": "1010011110010111110000110000100011111101010100100001000111101011010101002212212212222111212111222221221121112122122111121111221212211121211112221111111111111111111111111", "positions_angstrom": [[2.773, 5.336, 10.048], [8.64, 5.703, 7.373], [2.237, 9.814, 8.969], [5.654, 4.928, 6.563], [6.681, 10.021, 8.672], [5.999, 0.944, 8.955], [0.582, 4.204, 11.54], [2.304, 6.439, 11.174], [1.596, 4.806, 9.034], [6.353, 4.644, 8.009], [8.553, 8.902, 7.255], [1.488, 2.97, 12.037], [1.719, 0.686, 8.354], [0.513, 8.712, 16.708], [8.296, 6.153, 11.702], [0.352, 9.65, 15.361], [4.639, 0.678, 9.822], [4.752, -0.102, 16.249], [2.967, 1.622, 5.785], [2.766, 3.223, 5.474], [8.082, 9.222, 8.752], [2.188, 3.916, 7.843], [7.801, 7.838, 9.639], [1.522, 1.46, 11.333], [8.873, 7.211, 5.226], [7.969, 4.474, 8.22], [9.904, 9.843, 5.214], [2.728, 4.519, 6.427], [8.65, 5.24, 16.505], [0.227, 0.651, 5.755], [0.451, 7.987, 6.595], [4.494, 1.259, 5.291], [7.013, 3.693, 11.893], [9.176, 10.044, 9.531], [8.337, 4.457, 9.762], [2.743, 8.339, 9.186], [1.442, 1.566, 9.704], [6.045, 7.312, 11.52], [8.563, 2.838, 5.832], [2.918, 0.832, 11.805], [8.208, 5.837, 5.802], [6.914, 1.846, 9.976], [2.876, 1.287, 7.379], [8.146, 1.319, 12.288], [8.455, 3.114, 7.446], [5.592, 3.574, 5.698], [3.539, 7.022, 12.052], [9.53, 8.482, 6.041], [0.432, 0.506, 7.37], [6.58, 5.996, 5.755], [1.726, 0.815, 5.093], [1.751, 7.718, 10.339], [4.114, 5.325, 6.689], [0.811, 6.047, 8.382], [7.326, 1.817, 5.416], [7.606, 7.536, 11.204], [4.737, 9.52, 11.974], [4.439, 0.525, 11.432], [4.635, 8.034, 11.355], [1.43, 6.865, 7.13], [6.897, 2.077, 11.606], [1.761, 5.754, 5.978], [8.243, 4.587, 11.356], [0.491, 4.078, 9.938], [8.563, 4.352, 5.146], [8.129, 6.606, 18.634], [5.712, 1.647, 7.53], [4.237, 8.194, 9.79], [5.797, 2.002, 5.959], [8.194, 8.753, 12.189], [2.737, 7.598, 7.76], [9.898, 2.016, 5.451], [8.114, 2.893, 21.633], [9.588, 9.892, 23.018], [0.809, 3.28, 17.186], [9.59, 2.892, 23.018], [1.751, 8.142, 21.914], [1.307, 1.179, 19.807], [0.384, 4.64, 23.385], [2.864, 6.392, 21.63], [6.128, 10.143, 18.297], [5.585, 6.394, 21.436], [8.443, 1.143, 23.446], [3.192, 4.642, 23.444], [8.112, 6.395, 21.634], [1.679, 4.728, 19.777], [4.998, 3.043, 19.321], [4.583, 3.566, 16.094], [0.383, 8.143, 23.388], [1.479, 7.903, 19.76], [5.584, 9.892, 21.437], [0.88, 9.839, 18.944], [3.035, 7.479, 16.946], [5.858, 6.398, 19.224], [0.337, 2.891, 21.43], [5.632, 1.142, 23.393], [2.866, 2.892, 21.629], [8.443, 8.144, 23.446], [4.338, 2.891, 23.02], [2.885, 5.072, 16.685], [7.001, 1.144, 21.922], [3.191, 1.143, 23.443], [7.097, 10.041, 14.853], [5.149, 5.504, 15.18], [7.003, 4.643, 21.92], [4.15, 7.678, 19.416], [2.69, 6.376, 18.738], [7.727, 8.742, 18.138], [0.335, 9.891, 21.431], [9.546, 4.592, 19.445], [0.335, 6.393, 21.431], [8.444, 4.645, 23.445], [4.608, 9.781, 19.497], [6.999, 8.144, 21.923], [1.753, 4.641, 21.914], [6.186, 4.68, 17.311], [8.019, 3.965, 18.134], [6.899, 6.233, 16.101], [4.246, 5.109, 19.209], [4.335, 9.892, 23.021], [9.554, 8.738, 19.076], [0.457, 0.58, 17.426], [9.343, 2.346, 18.472], [0.54, 3.086, 19.268], [1.752, 1.143, 21.914], [9.588, 6.393, 23.017], [6.688, 8.24, 19.889], [5.632, 4.642, 23.39], [0.07, 2.892, 14.822], [4.336, 6.391, 23.02], [5.587, 2.892, 21.436], [9.956, 6.611, 19.54], [10.052, 8.53, 14.435], [7.05, 7.143, 14.249], [3.19, 8.142, 23.442], [8.292, 7.923, 16.255], [0.383, 1.143, 23.385], [6.762, 4.517, 19.802], [3.811, 8.205, 14.744], [5.836, 2.167, 15.569], [10.09, 6.826, 16.302], [2.863, 9.893, 21.63], [8.112, 9.893, 21.633], [5.631, 8.142, 23.395], [6.626, 0.964, 16.797], [8.149, 2.467, 16.34], [1.113, 5.676, 11.982], [0.276, 0.719, 12.021], [3.944, 2.766, 17.716], [0.532, 5.696, 15.125], [6.617, 2.238, 18.361], [4.4, 1.194, 19.859], [9.573, 3.94, 12.103], [8.258, 0.038, 17.146], [0.58, 6.324, 17.935], [5.466, 1.546, 12.161], [9.931, 0.472, 15.026], [9.921, 1.857, 16.544], [2.885, 9.803, 18.216], [6.025, 7.44, 17.409], [2.636, 5.299, 14.131], [3.278, 9.39, 16.241], [1.901, 10.119, 15.127], [3.498, 6.419, 15.248], [9.162, 10.397, 11.327], [9.772, 1.827, 13.331], [8.037, 8.686, 14.226], [2.981, 2.971, 15.018], [1.504, 4.015, 15.418]]}, "run_times": ["melt and quench of 2 cells with the learned potential PET-MAD, 64 runs (169 atoms): 3,470 to 7,090 s each on 4 vCPUs (AMD EPYC, Intel Xeon).", "r²SCAN relaxation, 128 runs (169 atoms): 114 to 1,054 s each on 16 vCPUs (AMD EPYC, Intel Xeon).", "HSE06 single point, 4 runs (169 atoms): 475 to 845 s each on 16 vCPUs (AMD EPYC, Intel Xeon)."]}